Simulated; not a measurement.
{"formula": "CsTmS2", "space_group": "R-3m", "property": "electric field gradients and quadrupole couplings", "method": {"name": "r²SCAN+rVV10", "program": "our DFT code", "known_error": "In our tests on 74 crystals, 83 quadrupole couplings of various elements lay typically 10% from the measured ones, and within 25% four times in five, though small ones can be far off."}, "notes": ["The gradients are for atoms at rest. Vzz is the tensor's principal value of largest size. A coupling is the size of eQVzz/h, for the isotope's tabulated quadrupole moment Q (Stone, IAEA, INDC(NDS)-0833, 2021).", "Any hyperfine field from the 4f moments of Tm is left out.", "The remaining notes are on the crystal's structure and ground state.", "Tm is calculated as trivalent, with its 4f electrons held in the core, so their moment and levels are left out. Its PAW file is pslibrary's, regenerated with an added f projector that was set by agreement with VASP.", "Tm's empty 4f level may really lie below the conduction band, and narrow the gap.", "The gap in r²SCAN+rVV10 is usually too narrow, unless a real 4f level lies inside it."], "values": {"sites": {"Cs": {"Vzz_1e21_V_per_m2": -19.2, "asymmetry": 0.0, "isotope": "133Cs", "quadrupole_coupling_size_MHz": 1.59, "highest_NQR_line_MHz": 0.341}, "Tm": {"Vzz_1e21_V_per_m2": null}, "S": {"Vzz_1e21_V_per_m2": -0.37, "asymmetry": 0.0, "Vzz_axis": "along c", "isotope": "33S", "quadrupole_coupling_size_MHz": 0.618, "highest_NQR_line_MHz": 0.309}}}, "structure": {"cell": {"a": 3.995, "c": 23.999}, "sites": [["Cs", "3a", 0, 0, 0], ["Tm", "3b", 0, 0, 0.5], ["S", "6c", 0, 0, 0.2269]], "relaxed_in": "r²SCAN+rVV10", "starting_structure": "a calculated one from the Materials Project"}, "ground_state": {"method": "r²SCAN+rVV10", "program": "our DFT code", "energy_above_hull_meV_per_atom": 0, "magnetic_order_without_4f_moments": "none"}, "notes_on_the_results": {"notes": ["In 10²¹ V/m², Vzz comes out as +4.89 (asymmetry 0.00) at Tm. That isn't given as a value, since the 4f electrons are frozen as a round shell, which leaves out their own gradient.", "By Löwdin's projections, S's p orbital along the axis of Vzz holds 1.59 electrons, and the two across it 1.60 each on average. These counts move charge from anions to cations, so they compare only between sites with like neighbours, and to about 0.03 electron. In our tests an imbalance of under 0.2 electron followed the gradient poorly."]}, "run_times": {"this_property": ["Our DFT code, r²SCAN+rVV10 single point with electric field gradients (4 atoms, 392 k-points): 9 s on 4 vCPUs (AMD EPYC).", "Our DFT code, r²SCAN+rVV10 single point (4 atoms, 392 k-points): 8 s on 4 vCPUs (AMD EPYC).", "Together these used 68 vCPU-seconds."]}}